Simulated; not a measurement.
{"formula": "C22H4F10N4O2", "space_group": "P-1", "property": "electric field gradients and quadrupole couplings", "method": {"name": "r²SCAN+rVV10", "program": "dft", "known_error": "In our tests on 74 crystals, 83 quadrupole couplings of various elements lay typically 10% from the measured ones, and within 25% four times in five, though small ones can be far off."}, "notes": ["The gradients are for atoms at rest. Vzz is the tensor's principal value of largest size. A coupling is the size of eQVzz/h, for the isotope's tabulated quadrupole moment Q (Stone, IAEA, INDC(NDS)-0833, 2021). A site's number counts its element's sites in the structure's order.", "Our tests had no ²H, and no ¹⁴N in a molecule. Where water or a CH₃, NH₃ or NH₄ group turns, a measured coupling is an average, and can be far smaller.", "The remaining notes are on the crystal's structure and ground state.", "In a crystal of molecules, the gap in r²SCAN+rVV10 was typically 35 to 45% narrower than by G₀W₀ in our tests."], "caution": "Some of these results are doubtful; see the notes after them.", "structure": {"cell": {"a": 7.069, "b": 7.516, "c": 8.588, "alpha": 82.39, "beta": 76.43, "gamma": 88.42}, "sites": [["C", "2i", 0.0404, 0.3168, 0.0238], ["C", "2i", 0.0456, 0.6119, 0.1023], ["C", "2i", 0.0853, 0.428, 0.1259], ["C", "2i", 0.0977, 0.7336, 0.2021], ["C", "2i", 0.1951, 0.8223, 0.3949], ["C", "2i", 0.2676, 0.8112, 0.5396], ["C", "2i", 0.2905, 0.9667, 0.6074], ["C", "2i", 0.3263, 0.6496, 0.6157], ["C", "2i", 0.3664, 0.9621, 0.7422], ["C", "2i", 0.4085, 0.644, 0.7474], ["C", "2i", 0.428, 0.8004, 0.8119], ["H", "2i", 0.0704, 0.1744, 0.0412], ["H", "2i", 0.1519, 0.3721, 0.2231], ["O", "2i", 0.1531, 0.6699, 0.3402], ["N", "2i", 0.1053, 0.908, 0.1751], ["N", "2i", 0.1681, 0.9661, 0.2997], ["F", "2i", 0.2424, 0.1269, 0.542], ["F", "2i", 0.3041, 0.4942, 0.5633], ["F", "2i", 0.3841, 0.1134, 0.8017], ["F", "2i", 0.4653, 0.4883, 0.8145], ["F", "2i", 0.5025, 0.7947, 0.9398]], "relaxed_in": "r²SCAN+rVV10", "starting_structure": "a measured one from the Crystallography Open Database"}, "values": {"sites": {"C1": {"Vzz_1e21_V_per_m2": 3.45, "asymmetry": 0.34}, "C2": {"Vzz_1e21_V_per_m2": 2.13, "asymmetry": 0.96}, "C3": {"Vzz_1e21_V_per_m2": 2.98, "asymmetry": 0.2}, "C4": {"Vzz_1e21_V_per_m2": -3.39, "asymmetry": 0.55}, "C5": {"Vzz_1e21_V_per_m2": -2.66, "asymmetry": 0.9}, "C6": {"Vzz_1e21_V_per_m2": -0.56, "asymmetry": 0.02}, "C7": {"Vzz_1e21_V_per_m2": 3.88, "asymmetry": 0.65}, "C8": {"Vzz_1e21_V_per_m2": 3.91, "asymmetry": 0.61}, "C9": {"Vzz_1e21_V_per_m2": 4.05, "asymmetry": 0.45}, "C10": {"Vzz_1e21_V_per_m2": 4.13, "asymmetry": 0.39}, "C11": {"Vzz_1e21_V_per_m2": 3.71, "asymmetry": 0.73}, "H1": {"Vzz_1e21_V_per_m2": 2.66, "asymmetry": 0.06, "isotope": "2H", "quadrupole_coupling_size_MHz": 0.184, "highest_NQR_line_MHz": 0.141}, "H2": {"Vzz_1e21_V_per_m2": 2.85, "asymmetry": 0.05, "isotope": "2H", "quadrupole_coupling_size_MHz": 0.197, "highest_NQR_line_MHz": 0.15}, "O": {"Vzz_1e21_V_per_m2": 13.4, "asymmetry": 0.1, "isotope": "17O", "quadrupole_coupling_size_MHz": 8.31, "highest_NQR_line_MHz": 2.49}, "N1": {"Vzz_1e21_V_per_m2": -9.3, "asymmetry": 0.45, "Vzz_axis": "at 40° to its shortest bond (to C)", "isotope": "14N", "quadrupole_coupling_size_MHz": 4.6, "highest_NQR_line_MHz": 3.96}, "N2": {"Vzz_1e21_V_per_m2": -9.32, "asymmetry": 0.43, "Vzz_axis": "at 40° to its shortest bond (to C)", "isotope": "14N", "quadrupole_coupling_size_MHz": 4.61, "highest_NQR_line_MHz": 3.95}, "F1": {"Vzz_1e21_V_per_m2": 28.8, "asymmetry": 0.21}, "F2": {"Vzz_1e21_V_per_m2": 28.8, "asymmetry": 0.18}, "F3": {"Vzz_1e21_V_per_m2": 29.2, "asymmetry": 0.14}, "F4": {"Vzz_1e21_V_per_m2": 29.3, "asymmetry": 0.12}, "F5": {"Vzz_1e21_V_per_m2": 28.9, "asymmetry": 0.18}}}, "ground_state": {"method": "r²SCAN+rVV10", "program": "dft", "energy_above_hull_meV_per_atom": 350, "magnetic_order": "none"}, "notes_on_the_results": {"notes": ["By Löwdin's projections, N1's p orbital along the axis of Vzz holds 1.54 electrons, and the two across it 1.11 each on average; N2's p orbital along the axis of Vzz holds 1.55 electrons, and the two across it 1.10 each on average. These counts move charge from anions to cations, so they compare only between sites with like neighbours, and to about 0.03 electron. In our tests such counts followed large changes of a gradient, but not always those of about 10%.", "Where the asymmetry is near 1, Vzz's sign and axis say little.", "The remaining notes are on the crystal's structure and ground state.", "Its volume ends 6% smaller than in the measured structure from which it began. The calculation leaves out thermal and zero-point expansion."]}, "run_times": {"this_property": ["r²SCAN+rVV10 single point with electric field gradients (42 atoms, 96 k-points): 22 s on 16 vCPUs (AMD EPYC).", "r²SCAN+rVV10 single point (42 atoms, 96 k-points): 30 s on 16 vCPUs (AMD EPYC).", "Together these used 14 vCPU-minutes."]}}